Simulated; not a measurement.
{"formula": "Mg2NbPd3", "space_group": "P4/mmm", "property": "electric field gradients and quadrupole couplings", "method": {"name": "r²SCAN", "program": "dft", "known_error": "In our tests on 74 crystals, 83 quadrupole couplings of various elements lay typically 10% from the measured ones, and within 25% four times in five, though small ones can be far off."}, "caution": "Some of these results are doubtful; see the notes after them.", "structure": {"cell": {"a": 2.934, "c": 10.976}, "sites": [["Mg", "2g", 0, 0, 0.3386], ["Nb", "1a", 0, 0, 0], ["Pd", "1d", 0.5, 0.5, 0.5], ["Pd", "2h", 0.5, 0.5, 0.1756]], "relaxed_in": "r²SCAN", "starting_structure": "a calculated one from the Alexandria database"}, "values": {"sites": null}, "ground_state": {"method": "r²SCAN", "program": "dft", "energy_above_hull_meV_per_atom": 36, "magnetic_order": "none"}, "notes_on_the_results": {"notes": ["The gradients are for atoms at rest. Vzz is the tensor's principal value of largest size, in 10²¹ V/m², and η its asymmetry. C_Q is the size of eQVzz/h, for ⁹³Nb, which has spin 9/2 and Q = −320 mb (Stone, IAEA, INDC(NDS)-0833, 2021). A site's number counts its element's sites in the structure's order. None is given as a value, since a gradient at Nb didn't settle.", "The gradient at Nb didn't settle, since its Vzz of about −0.45 changes by 0.12 on a coarser mesh of k-points.", "Vzz at other sites: Mg −0.16, Pd1 +4.36, Pd2 +2.68.", "At another element's site that isn't called unsure, a coarser mesh of k-points may change the gradient by up to a quarter, or by 0.04 × 10²¹ V/m² where it is small."]}, "run_times": {"this_property": ["r²SCAN single point with electric field gradients (6 atoms, 4,000 k-points): 10 s on 16 vCPUs (AMD EPYC).", "r²SCAN single point with electric field gradients (6 atoms, 1,800 k-points): 15 s on 4 vCPUs (AMD EPYC).", "Together these used 3.7 vCPU-minutes."]}}